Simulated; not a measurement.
{"reaction": "TaEtF4 → TaHF4 + C2H4", "what": "β-Hydride elimination from Et in ethyltetrafluorotantalum, in the gas", "ligands": {"Et": "ethyl"}, "about": "Each species is calculated as one uncharged molecule in vacuum, in its lowest form found, whatever its form in a real solid, liquid or vapour. Molecules are chosen to fill series, and some have never been made.", "series": ["β-Hydride elimination from X in TaF4X, in the gas", "β-Hydride elimination from Et in TaEtZ4, in the gas"], "method": {"program": "Our DFT code, in Gaussian basis sets, with all electrons and scalar relativity (X2C).", "structures": "Shapes, conformers and spins were searched with the learned potential OrbMol-v2. The lowest few of each spin were then relaxed in PBE0-D3(BJ), which also gave the harmonic vibrations. That used x2c-TZVPPall on C and H, and the energies' basis on other atoms.", "energies": "Single points on those structures, each with a search for lower electronic states, in x2c-TZVPPall (quadruple zeta from K on) with added diffuse functions, and with no counterpoise correction. Open shells are unrestricted, and so is a singlet where that lowers it. Each species has the spin that is lowest in ωB97M-V, which is the main method. ωB97M(2) is a double hybrid.", "CCSD(T)": "On restricted Hartree–Fock orbitals, in x2c-TZVPPall, plus MP2's change on going to x2c-QZVPPall with added diffuse functions. Hf to Hg instead have cc-pwCVTZ-PP and cc-pwCVQZ-PP, with core potentials. The valence is correlated, with any shells just under it, and the rest is frozen. It isn't extrapolated to a complete basis.", "ωB97M-V in PySCF": "A repeat in a second code, PySCF, on the same structures, in def2-TZVPPD, which has core potentials beyond Kr and otherwise no relativity.", "thermal_terms": "An ideal gas at 1 bar, of rigid rotors with PBE0-D3(BJ)'s unscaled harmonic vibrations. The entropy of modes under about 100 cm⁻¹ is damped by Grimme's formula. Only one conformer counts, so entropies and free energies of floppy molecules are rough. All the methods share these terms, and the spin–orbit shift.", "charges_and_bond_orders": "Intrinsic charges and spin populations come from our DFT code's own form of intrinsic atomic orbitals, and bond orders are Wiberg–Mayer indices in similar orbitals.", "spin_orbit_coupling": "Its shift is that of self-consistent two-component PBE0, in a triple-zeta basis with spin–orbit core potentials on heavy atoms. A light degenerate radical has its first-order lowering instead, and a free F, Cl or Br atom has its hydride's shift plus that lowering (an atom's from our DFT code's built-in PBE atom)."}, "check_against_measurements": "This kind of step is unchecked, as the check had no such case. On 16 measured enthalpies of reductive elimination (of H2, CH4, SiH4 or a halogen, mostly from groups 13 and 14), ωB97M-V is off by a mean of 11 kJ/mol (3.7%), and passes the marks that were set beforehand.", "check_of_the_search": "Of 139 random reactions that were searched again, with 2.5 times the effort and other random starts, 0 of 263 species and 2 of 32 saddles came out over 4 kJ/mol lower. The largest fall in a barrier was 41 kJ/mol (13%). The reaction enthalpies moved by a mean of 0.1 kJ/mol (0.04%). That leaves out 1 whose repeat hadn't ended.", "products_less_reactants": {"enthalpy_at_298_K_kJ_per_mol": {"ωB97M-V": 139.1, "PBE0-D3(BJ)": 153.1, "r²SCAN-D4": 149.7, "ωB97M(2)": 143.0, "CCSD(T)": 137.5, "ωB97M-V in PySCF": 140.3}, "agreement": "The 6 values agree on its sign. They span 16 kJ/mol, or 11% of ωB97M-V's.", "its_parts_kJ_per_mol": {"ωB97M-V electronic energy": 152.8, "spin–orbit shift": 0.1, "PBE0-D3(BJ) zero-point energy": -14.9, "heating to 298 K": 1.1}, "PBE0-D3(BJ)_entropy_at_298_K_J_per_mol_K": 146, "ωB97M-V_Gibbs_energy_at_1_bar_kJ_per_mol": {"298 K": 96, "500 K": 65, "700 K": 35}, "D3(BJ)_dispersion's_part_of_PBE0's_value_kJ_per_mol": 9.0}, "barrier": {"path": "One step, in the reactant's spin, in which a hydrogen moves from the ligand's β carbon to the centre, through a four-membered ring. No other mechanism was searched, and one may be faster.", "search": "It's the lowest found in 16 tries with the learned potential OrbMol-v2, refined in PBE0-D3(BJ). It was followed downhill to both sides in PBE0-D3(BJ) too.", "check_against_measurements": "This reaction counts as unchecked, as the check had too few cases like it. A check on 9 measured activation energies (of β-hydride elimination from alkyls of B, Al and Ga, and of the decay of SiH4, Si2H6 and GeH4) missed its marks, as only 5 gave a saddle in PBE0. With ωB97M-V added for such saddles, 9 of the same cases give one, and ωB97M-V is off by a mean of 10 kJ/mol (6.3%), and most on Si2H6, whose saddle lies under its products. Its changes between like molecules are 83% off, and too few are clear for a verdict.", "from_the_separate_reactants_to_the_saddle_without_tunnelling": {"enthalpy_at_298_K_kJ_per_mol": {"ωB97M-V": 140.4, "PBE0-D3(BJ)": 147.0, "r²SCAN-D4": 140.4, "ωB97M(2)": 141.7, "CCSD(T)": 142.5, "ωB97M-V in PySCF": 141.0}, "agreement": "The 6 values agree on its sign. They span 7 kJ/mol, or 5% of ωB97M-V's.", "its_parts_kJ_per_mol": {"ωB97M-V electronic energy": 150.8, "spin–orbit shift": 0.6, "PBE0-D3(BJ) zero-point energy": -8.7, "heating to 298 K": -2.2}, "PBE0-D3(BJ)_entropy_at_298_K_J_per_mol_K": -17, "ωB97M-V_Gibbs_energy_at_1_bar_kJ_per_mol": {"298 K": 146, "500 K": 149, "700 K": 152}, "D3(BJ)_dispersion's_part_of_PBE0's_value_kJ_per_mol": -1.4}, "saddle_in_PBE0-D3(BJ)": {"imaginary_wavenumber_cm⁻¹": 342, "breaking": [{"bond": "C–H", "length_Å": 1.719, "order": 0.25}, {"bond": "Ta–C", "length_Å": 2.439, "order": 0.36}], "forming": [{"bond": "Ta–H", "length_Å": 1.806, "order": 0.57}], "moving_hydrogen's_intrinsic_charge_e": -0.16, "centre's_intrinsic_charge_e": 2.02, "atoms_Å": "Ta 0.000 0.000 0.000; C -1.339 -0.476 -2.203; C -1.843 0.577 -1.490; H -0.686 -0.312 -3.052; H 0.027 -1.143 -1.399; H -1.786 -1.460 -2.135; H -2.682 0.436 -0.821; H -1.573 1.594 -1.745; F -0.832 1.466 0.838; F -1.118 -1.334 0.696; F 1.414 -0.461 1.119; F 1.103 0.983 -1.154"}}, "rates": {"method": "Transition-state theory for this one path, with no tunnelling or recrossing. It's capped where the step or its reverse would outrun the collisions of hard spheres 5 Å across. It's the forward rate alone, in the high-pressure limit, so a small molecule at a reactor's pressure can be far slower, and a surface far faster. The rates aren't checked against measurements, and an error of 10 kJ/mol changes one 8-fold at 300 °C. The methods share their entropies, whose error can be tenfold too, and isn't in the spread.", "200 °C": {"log10_of_the_rate_per_s": {"ωB97M-V": -3.4, "PBE0-D3(BJ)": -4.1, "r²SCAN-D4": -3.4, "ωB97M(2)": -3.5, "CCSD(T)": -3.6}, "spread_across_methods_in_powers_of_ten": 0.7, "in_ωB97M-V": {"set_by": "the saddle", "ΔH_kJ_per_mol": 140, "log10_of_the_prefactor_of_exp(−ΔH/RT)_per_s": 12.0}}, "300 °C": {"log10_of_the_rate_per_s": {"ωB97M-V": -0.6, "PBE0-D3(BJ)": -1.2, "r²SCAN-D4": -0.6, "ωB97M(2)": -0.7, "CCSD(T)": -0.8}, "spread_across_methods_in_powers_of_ten": 0.6, "in_ωB97M-V": {"set_by": "the saddle", "ΔH_kJ_per_mol": 139, "log10_of_the_prefactor_of_exp(−ΔH/RT)_per_s": 12.1}}, "400 °C": {"log10_of_the_rate_per_s": {"ωB97M-V": 1.4, "PBE0-D3(BJ)": 0.9, "r²SCAN-D4": 1.4, "ωB97M(2)": 1.3, "CCSD(T)": 1.2}, "spread_across_methods_in_powers_of_ten": 0.5, "in_ωB97M-V": {"set_by": "the saddle", "ΔH_kJ_per_mol": 139, "log10_of_the_prefactor_of_exp(−ΔH/RT)_per_s": 12.2}}}, "species": [{"species": "TaEtF4", "name": "ethyltetrafluorotantalum", "formula": "C2H5F4Ta", "spin": "singlet", "starts_relaxed": {"by the learned potential": 24, "by DFT, until clearly higher": 3}, "in_PBE0-D3(BJ)": {"bonds_to_the_centre": [{"ligand": "Et", "count": 1, "distances_Å": {"Ta–C": 2.123}, "bond_order": 0.94, "relaxed_force_constant_N_per_m": 228, "ligand's_intrinsic_charge_e": -0.22}, {"ligand": "F", "count": 2, "distances_Å": {"Ta–F": 1.878}, "bond_order": 0.8, "relaxed_force_constant_N_per_m": 436, "ligand's_intrinsic_charge_e": -0.48}, {"ligand": "F", "count": 2, "distances_Å": {"Ta–F": 1.852}, "bond_order": 0.85, "relaxed_force_constant_N_per_m": 467, "ligand's_intrinsic_charge_e": -0.45}], "angles_degrees": {"C–Ta–F": [88, 91, 114], "F–Ta–F": [90, 91, 132, 178]}, "centre's_charge_e": {"intrinsic": 2.08, "Bader": 3.01}, "dipole_moment_D": 1.98, "highest_filled_level_eV": -8.85, "orbital_gap_eV": 6.67, "zero_point_energy_kJ_per_mol": 192.2, "entropy_at_298_K_J_per_mol_K": 413, "strongest_harmonic_infrared_bands_[cm⁻¹,km/mol]": [[509, 32], [650, 269], [700, 186], [718, 49], [3052, 25]], "atoms_Å": "Ta 0.000 0.000 0.000; C -1.078 -1.333 -2.658; C -1.361 -0.271 -1.608; H -0.132 -1.151 -3.167; H -1.021 -2.328 -2.215; H -1.867 -1.348 -3.414; H -2.324 -0.439 -1.106; H -1.444 0.730 -2.053; F -1.117 1.380 0.611; F -0.397 -1.005 1.504; F 1.079 -1.391 -0.650; F 1.348 1.221 -0.349"}}, {"species": "TaHF4", "name": "tetrafluorohydridotantalum", "formula": "HF4Ta", "spin": "singlet", "starts_relaxed": {"by the learned potential": 16, "by DFT, until clearly higher": 3}, "in_PBE0-D3(BJ)": {"bonds_to_the_centre": [{"ligand": "H", "count": 1, "distances_Å": {"Ta–H": 1.739}, "bond_order": 0.87, "relaxed_force_constant_N_per_m": 226, "ligand's_intrinsic_charge_e": -0.2}, {"ligand": "F", "count": 2, "distances_Å": {"Ta–F": 1.866}, "bond_order": 0.83, "relaxed_force_constant_N_per_m": 464, "ligand's_intrinsic_charge_e": -0.46}, {"ligand": "F", "count": 2, "distances_Å": {"Ta–F": 1.841}, "bond_order": 0.87, "relaxed_force_constant_N_per_m": 496, "ligand's_intrinsic_charge_e": -0.44}], "angles_degrees": {"F–Ta–F": [93, 126, 166], "F–Ta–H": [83, 117]}, "centre's_charge_e": {"intrinsic": 2.01, "Bader": 3.01}, "dipole_moment_D": 0.17, "highest_filled_level_eV": -10.06, "orbital_gap_eV": 7.68, "zero_point_energy_kJ_per_mol": 43.2, "entropy_at_298_K_J_per_mol_K": 340, "strongest_harmonic_infrared_bands_[cm⁻¹,km/mol]": [[223, 20], [669, 298], [733, 31], [757, 193], [1976, 124]], "atoms_Å": "Ta 0.000 0.000 0.000; H -0.518 0.851 -1.426; F -0.108 1.696 0.771; F -1.320 -0.689 1.082; F 1.815 -0.125 0.281; F -0.030 -1.471 -1.148"}}, {"species": "C2H4", "name": "ethylene", "formula": "C2H4", "smiles": "C=C", "spin": "singlet"}], "run_times": ["search over shapes, conformers and spins, with the learned potential OrbMol-v2, 3 runs (6 to 12 atoms): 14 to 59 s each on 4 vCPUs (AMD EPYC).", "PBE0-D3(BJ) relaxations and vibrations, in our DFT code (12 atoms): 363 s on 8 vCPUs (AMD EPYC).", "single points in four functionals, with PBE0's charges and bond orders, in our DFT code, 2 runs (12 atoms): 115 to 123 s each on 8 vCPUs (AMD EPYC).", "PBE0-D3(BJ) relaxations and vibrations, in our DFT code, 2 runs (6 atoms): 10 to 268 s each on 4 vCPUs (AMD EPYC).", "single points in four functionals, with PBE0's charges and bond orders, in our DFT code, 2 runs (6 atoms): 17 to 64 s each on 4 vCPUs (AMD EPYC).", "PBE0 single points without and with spin–orbit coupling, in our DFT code, 4 runs (6 to 12 atoms): 3 to 16 s each on 4 vCPUs (AMD EPYC).", "CCSD(T) in a triple-zeta basis, and MP2 in a quadruple-zeta one, in our DFT code, 2 runs (12 atoms): 184 to 238 s each on 16 vCPUs (AMD EPYC, Intel Xeon).", "CCSD(T) in a triple-zeta basis, and MP2 in a quadruple-zeta one, in our DFT code (6 atoms): 41 s on 8 vCPUs (AMD EPYC).", "CCSD(T) in a triple-zeta basis, and MP2 in a quadruple-zeta one, in our DFT code (6 atoms): 5 s on 4 vCPUs (AMD EPYC).", "search for the saddle point, with the learned potential OrbMol-v2 (12 atoms): 166 s on 4 vCPUs (AMD EPYC).", "PBE0-D3(BJ) saddle search and vibrations, in our DFT code (12 atoms): 383 s on 8 vCPUs (AMD EPYC)."]}